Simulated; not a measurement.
{"material": "amorphous Hf₀.₉Zn₀.₁O₁.₁₆N₀.₅ on 4H-SiC", "family": "amorphous insulators on GaN and silicon carbide", "design": {"channel": "4H-SiC", "host": "Hf", "guest": "Zn", "share": 0.1, "nitrogen": 0.3}, "what": "one cell of amorphous Hf₀.₉Zn₀.₁O₁.₁₆N₀.₅", "formula": "Hf36Zn4N20O46", "method": "Quenched from the melt with the learned potential PET-MAD, which also gave the vibrations, and relaxed with its cell in r²SCAN (our DFT code). The gap with vibrations is from one snapshot, so its difference from the gap at rest is noisy. A gap is at Γ. It passes over one filled level for every 20 anions, and up to as many empty ones that are spread over fewer than ten atoms. The optical permittivity is from r²SCAN in VASP.", "check_against_measurements": {"summary": "Barriers for holes were compared with 18 photoemission values from three groups, mostly of simple oxides on GaN. A change of insulator within one group's values was 0.63 eV off, against 1.03 eV for predicting no change, but among the metal oxides alone it was hardly better than predicting no change. Barriers for electrons failed the same check (1.6 eV off, no better than no change), and oxynitrides, the interface's own dipole and the other properties are unchecked.", "properties": {"barrier for holes": {"bar": "missed, with an error in a change of 0.63 eV, where 0.5 was allowed and predicting no change gives 1.03", "least_change_taken_as_resolved": "0.65 eV"}}, "failed": {"barrier for electrons": "an error in a change of 1.63 eV, against a bar of 0.50 and 1.60 for predicting no change"}}, "known_limit": "Against 12 measured cases on GaN and SiC, ten of this method's conduction edges were within about 0.8 eV, as often high as low. MgO's was about 3 eV too low, and that of an oxide of Al and Ti 1.5 eV too high. So a change in the barrier for electrons between insulators was no better than predicting none.", "caveats": ["By our own rule, a cell is partly crystallised if its cations' strongest Bragg peak is over half a perfect crystal's. Glassy ones have 0.15 to 0.4 of it, and some lie between.", "The hybrid's gaps of these glasses can miss those of real films by about 2 eV either way. Silica's is 9.9 eV against a measured 8.9 (Afanas'ev and Stesmans, 2000), and MgO's barriers on GaN are 2.3 eV for holes and 0.1 for electrons, against a measured 1.2 and 2.8 (Supardan and colleagues, 2019)."], "quench_ps": 14.1, "partly_crystallised": false, "density_g_cm3": 9.657, "optical_permittivity_zz": 5.234, "gap_ev": {"r2scan": 3.368, "hse06": 4.206, "dielectric_dependent_pbe0": 4.479, "dielectric_dependent_pbe0_with_vibrations": 4.424}, "cations": {"Hf": {"anions_around": 6.361, "median_bond_angstrom": 2.141}, "Zn": {"anions_around": 3.75, "median_bond_angstrom": 1.968}}, "largest_force_left_ev_angstrom": 0.037, "structure_from_learned_potential": {"lattice_angstrom": [[10.981, 0.0, 0.0], [0.0, 10.981, 0.0], [0.0, 0.0, 10.981]], "sites_fractional": [["O", 0.498, 0.0632, 0.5438], ["Hf", 0.7401, 0.8527, 0.2586], ["O", 0.5716, 0.5424, 0.0236], ["O", 0.3501, 0.7641, 0.2068], ["Hf", 0.9102, 0.1068, 0.2603], ["Hf", 0.6529, 0.4446, 0.6735], ["Hf", 0.6791, 0.2769, 0.9557], ["Hf", 0.979, 0.3754, 0.1322], ["Hf", 0.2203, 0.0456, 0.3613], ["Hf", 0.935, 0.424, 0.4584], ["O", 0.8204, 0.7379, 0.3925], ["N", 0.4936, 0.3464, 0.6336], ["O", 0.0351, 0.3313, 0.9525], ["O", 0.7716, 0.4681, 0.5384], ["O", 0.9796, 0.176, 0.1072], ["O", 0.7634, 0.8471, 0.61], ["O", 0.0466, 0.1137, 0.387], ["Hf", 0.5352, 0.0816, 0.1765], ["O", 0.8236, 0.1626, 0.9055], ["O", 0.3833, 0.4211, 0.4332], ["O", 0.9342, 0.4856, 0.2811], ["N", 0.2958, 0.9021, 0.4746], ["O", 0.152, 0.9873, 0.9735], ["Hf", 0.3775, 0.2748, 0.7745], ["O", 0.0064, 0.4671, 0.7746], ["N", 0.0705, 0.144, 0.8224], ["O", 0.7387, 0.1247, 0.6005], ["O", 0.4144, 0.0909, 0.7954], ["N", 0.9956, 0.6118, 0.4989], ["N", 0.2846, 0.3072, 0.9475], ["N", 0.9995, 0.0046, 0.6184], ["O", 0.6552, 0.4861, 0.2638], ["Hf", 0.4925, 0.5535, 0.3276], ["Hf", 0.4925, 0.9642, 0.9001], ["Hf", 0.6975, 0.3057, 0.2533], ["Zn", 0.0356, 0.9222, 0.1064], ["O", 0.45, 0.8672, 0.7407], ["N", 0.229, 0.6635, 0.6251], ["O", 0.157, 0.0286, 0.1912], ["Hf", 0.2423, 0.3815, 0.3076], ["O", 0.5926, 0.7175, 0.2964], ["Hf", 0.4476, 0.8442, 0.3573], ["Zn", 0.1557, 0.3443, 0.6011], ["O", 0.1193, 0.39, 0.4383], ["N", 0.1129, 0.7691, 0.1177], ["O", 0.218, 0.8964, 0.7448], ["O", 0.6337, 0.9224, 0.1089], ["Hf", 0.9866, 0.6697, 0.2994], ["Hf", 0.4405, 0.2354, 0.4873], ["O", 0.3127, 0.5634, 0.9687], ["Hf", 0.2052, 0.729, 0.4532], ["Hf", 0.3691, 0.5243, 0.6012], ["Hf", 0.0552, 0.9569, 0.8035], ["N", 0.1259, 0.6687, 0.8584], ["O", 0.3016, 0.2129, 0.3554], ["Hf", 0.1657, 0.4607, 0.8946], ["Hf", 0.6654, 0.9821, 0.5168], ["O", 0.4027, 0.0491, 0.0418], ["Hf", 0.8989, 0.1386, 0.5225], ["N", 0.2842, 0.1721, 0.602], ["N", 0.2563, 0.4224, 0.7189], ["Hf", 0.6969, 0.6751, 0.5162], ["Hf", 0.7915, 0.7687, 0.7952], ["O", 0.4323, 0.6124, 0.7477], ["N", 0.0616, 0.8267, 0.3803], ["N", 0.6914, 0.6356, 0.7055], ["Hf", 0.4312, 0.4189, 0.0301], ["Hf", 0.771, 0.0051, 0.9939], ["O", 0.6103, 0.1019, 0.9632], ["O", 0.7322, 0.1379, 0.167], ["Hf", 0.2896, 0.9168, 0.1105], ["O", 0.5631, 0.8101, 0.5181], ["O", 0.6737, 0.893, 0.8666], ["Hf", 0.2414, 0.6279, 0.1374], ["Hf", 0.055, 0.6174, 0.6778], ["Zn", 0.1179, 0.1367, 0.6468], ["Hf", 0.1441, 0.1779, 0.0017], ["Hf", 0.2956, 0.7307, 0.8107], ["Hf", 0.9388, 0.8561, 0.5162], ["N", 0.3845, 0.9949, 0.2613], ["N", 0.0708, 0.5307, 0.0673], ["N", 0.7891, 0.3841, 0.0794], ["O", 0.8699, 0.9488, 0.1511], ["Hf", 0.7301, 0.5604, 0.0925], ["O", 0.5478, 0.2819, 0.1098], ["N", 0.9776, 0.2854, 0.609], ["Hf", 0.3479, 0.9923, 0.6366], ["N", 0.8521, 0.264, 0.3559], ["N", 0.8273, 0.9823, 0.4031], ["O", 0.9112, 0.8925, 0.912], ["O", 0.7571, 0.3585, 0.7964], ["Hf", 0.0018, 0.6817, 0.9956], ["O", 0.8438, 0.702, 0.1668], ["O", 0.5562, 0.555, 0.5144], ["O", 0.5608, 0.2168, 0.3415], ["O", 0.9596, 0.7744, 0.705], ["Zn", 0.5469, 0.736, 0.6999], ["O", 0.3682, 0.829, 0.9578], ["O", 0.6025, 0.9594, 0.3356], ["Hf", 0.9363, 0.2864, 0.7977], ["O", 0.1669, 0.5958, 0.3079], ["O", 0.3778, 0.6673, 0.4221], ["O", 0.1505, 0.3083, 0.1715], ["O", 0.8203, 0.6489, 0.9363], ["O", 0.5247, 0.346, 0.8744], ["N", 0.3686, 0.4859, 0.1994]]}, "structure_after_r2scan": {"lattice_angstrom": [[11.011, -0.146, 0.129], [-0.146, 10.871, 0.029], [0.129, 0.029, 11.07]], "sites_fractional": [["O", 0.5011, 0.0614, 0.539], ["Hf", 0.734, 0.8513, 0.2583], ["O", 0.5744, 0.5403, 0.0219], ["O", 0.3474, 0.764, 0.204], ["Hf", 0.9066, 0.108, 0.2637], ["Hf", 0.647, 0.4403, 0.6866], ["Hf", 0.6786, 0.2801, 0.9562], ["Hf", 0.9792, 0.3773, 0.1332], ["Hf", 0.2081, 0.0294, 0.3622], ["Hf", 0.9341, 0.4325, 0.458], ["O", 0.8208, 0.7367, 0.3851], ["N", 0.4928, 0.3448, 0.6299], ["O", 0.0361, 0.3302, 0.9542], ["O", 0.7704, 0.469, 0.5443], ["O", 0.9782, 0.1742, 0.1081], ["O", 0.7663, 0.8399, 0.61], ["O", 0.0428, 0.1179, 0.3836], ["Hf", 0.5337, 0.0821, 0.1771], ["O", 0.8251, 0.1674, 0.9115], ["O", 0.3828, 0.4177, 0.4321], ["O", 0.9372, 0.4944, 0.2835], ["N", 0.2982, 0.8964, 0.4766], ["O", 0.1513, 0.985, 0.9706], ["Hf", 0.378, 0.2721, 0.7719], ["O", 0.0117, 0.4666, 0.7774], ["N", 0.0701, 0.1433, 0.8214], ["O", 0.743, 0.1137, 0.6062], ["O", 0.4192, 0.0897, 0.7953], ["N", 0.9909, 0.6265, 0.5058], ["N", 0.2849, 0.3062, 0.9481], ["N", 0.0037, 0.0049, 0.6158], ["O", 0.6554, 0.4877, 0.2647], ["Hf", 0.4919, 0.5529, 0.3249], ["Hf", 0.4951, 0.9652, 0.8985], ["Hf", 0.6989, 0.3065, 0.2541], ["Zn", 0.0331, 0.9248, 0.1052], ["O", 0.4541, 0.8665, 0.7391], ["N", 0.2271, 0.6577, 0.6253], ["O", 0.1573, 0.0296, 0.1878], ["Hf", 0.2402, 0.3729, 0.3128], ["O", 0.5864, 0.7188, 0.2801], ["Hf", 0.4457, 0.8442, 0.3554], ["Zn", 0.1454, 0.356, 0.6083], ["O", 0.1183, 0.4014, 0.4434], ["N", 0.1075, 0.7689, 0.1233], ["O", 0.2207, 0.8948, 0.7445], ["O", 0.633, 0.924, 0.1097], ["Hf", 0.9888, 0.6823, 0.2888], ["Hf", 0.4371, 0.2327, 0.4857], ["O", 0.3143, 0.5636, 0.9681], ["Hf", 0.2024, 0.7228, 0.4545], ["Hf", 0.3705, 0.5246, 0.5981], ["Hf", 0.0576, 0.9522, 0.8032], ["N", 0.1274, 0.673, 0.8588], ["O", 0.2922, 0.2054, 0.3625], ["Hf", 0.1699, 0.4584, 0.8944], ["Hf", 0.6663, 0.9764, 0.5162], ["O", 0.4063, 0.0473, 0.0416], ["Hf", 0.9025, 0.1386, 0.5257], ["N", 0.292, 0.1686, 0.6087], ["N", 0.2582, 0.4187, 0.7205], ["Hf", 0.7097, 0.6602, 0.5206], ["Hf", 0.7887, 0.7695, 0.7968], ["O", 0.4341, 0.6116, 0.7419], ["N", 0.0713, 0.8395, 0.3804], ["N", 0.6892, 0.6322, 0.7097], ["Hf", 0.4301, 0.4176, 0.0302], ["Hf", 0.7715, 0.0067, 0.9966], ["O", 0.613, 0.103, 0.9635], ["O", 0.7311, 0.1408, 0.1691], ["Hf", 0.2885, 0.9172, 0.1097], ["O", 0.5702, 0.8028, 0.5109], ["O", 0.6751, 0.8943, 0.8685], ["Hf", 0.2407, 0.6255, 0.1378], ["Hf", 0.0528, 0.6232, 0.6854], ["Zn", 0.1236, 0.1381, 0.6463], ["Hf", 0.1403, 0.1759, 0.0002], ["Hf", 0.3006, 0.7297, 0.8103], ["Hf", 0.9408, 0.8546, 0.5164], ["N", 0.38, 0.9935, 0.262], ["N", 0.0709, 0.5316, 0.0637], ["N", 0.7894, 0.3865, 0.0813], ["O", 0.8672, 0.9501, 0.1534], ["Hf", 0.7291, 0.5624, 0.0936], ["O", 0.5447, 0.2821, 0.1063], ["N", 0.9744, 0.2891, 0.6105], ["Hf", 0.3526, 0.9886, 0.6355], ["N", 0.851, 0.2683, 0.3564], ["N", 0.8266, 0.9796, 0.4043], ["O", 0.9105, 0.8944, 0.9159], ["O", 0.7602, 0.3568, 0.7965], ["Hf", 0.0005, 0.6828, 0.995], ["O", 0.8474, 0.7031, 0.1606], ["O", 0.5579, 0.5556, 0.5095], ["O", 0.5558, 0.2175, 0.3364], ["O", 0.9612, 0.782, 0.712], ["Zn", 0.5495, 0.738, 0.6851], ["O", 0.3655, 0.8293, 0.9556], ["O", 0.6016, 0.9616, 0.3344], ["Hf", 0.9378, 0.2853, 0.8011], ["O", 0.1621, 0.6016, 0.3058], ["O", 0.3749, 0.6633, 0.4207], ["O", 0.1461, 0.313, 0.1755], ["O", 0.8218, 0.6471, 0.9336], ["O", 0.5287, 0.3518, 0.8673], ["N", 0.3651, 0.4837, 0.1992]]}, "run_times": ["r²SCAN and HSE06 on the channel's crystal in our DFT code (8 atoms): 8 s on 16 vCPUs (Intel Xeon).", "melt, quench and vibrations of the glass with PET-MAD, 6 runs (106 atoms): 1,632 to 2,166 s each on 4 vCPUs (AMD EPYC).", "r²SCAN relaxation of the glass in our DFT code, 6 runs (106 atoms): 338 to 755 s each on 16 vCPUs (Intel Xeon).", "levels of the glass in our DFT code, once with HSE06 and twice with dielectric-dependent PBE0, 6 runs (106 atoms): 759 to 1,312 s each on 16 vCPUs (Intel Xeon).", "melt and quench of the insulator on the channel with PET-MAD, 10 runs (279 atoms): 999 to 1,825 s each on 16 vCPUs (AMD EPYC).", "r²SCAN relaxation of the stack in our DFT code, 10 runs (375 atoms): 282 to 526 s each on 16 vCPUs (Intel Xeon)."]}